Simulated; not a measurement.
{"formula": "Y4Zr", "space_group": "I4/m", "property": "orbital make-up of the electronic states", "method": {"name": "r²SCAN, with Löwdin's projections of the states", "program": "our DFT code", "known_error": "In our tests on 61 crystals, our DFT code and VASP agreed within 0.05 eV on a centre and 1 point on a share nine times in ten, but another choice of orbitals often changes a share by 10 to 60% of itself, and typically moves a centre by 0.1 eV, or by 0.3 for an early metal's d and 0.7 for a metal's p."}, "notes": ["Our DFT code projects the states on free atoms' orbitals, made orthogonal by Löwdin's method, and our own script averages over energy, so counts and shares are approximate."], "caution": "The crystal's structure or ground state is in some doubt; see the notes after the results.", "structure": {"cell": {"a": 7.855, "c": 4.981}, "sites": [["Y", "8h", 0.2063, 0.3965, 0], ["Zr", "2a", 0, 0, 0]], "relaxed_in": "r²SCAN", "starting_structure": "a calculated one from the Alexandria database"}, "values": {"filled_shells": null, "shares_at_the_fermi_level_percent": null}, "ground_state": {"method": "r²SCAN", "program": "our DFT code", "energy_above_hull_meV_per_atom": 136, "magnetic_order": "ferromagnetic"}, "notes_on_the_results": {"notes": ["A run for this analysis departs from the ground state's: a moment differs by 0.40 μB. So one of the two isn't converged, or they are in different states. For that reason its figures, which follow, don't count as the crystal's values. Filled states per atom, of the shells that this analysis covers, with their centre, and in brackets their mean energies around the 10% and the 90% mark: Y 4d, 2.1 electrons at −1.00 eV (−2.09 to −0.21); Zr 4d, 3.0 electrons at −0.85 eV (−1.86 to −0.21). Energies are from the Fermi level, and states are counted down to −17 eV. A shell may have gaps between its marks, and a little weight in a distant band can pull either one far out. The d shell of Y is wide enough to take in part of its neighbours' states, so its count can be too high.", "A run for this analysis departs from the ground state's: a moment differs by 0.40 μB. So one of the two isn't converged, or they are in different states. For that reason its figures, which follow, don't count as the crystal's values. States at the Fermi level, per eV and per atom of each element: Y 4d 0.835 and Zr 4d 1.099. So the states there are 65% Y 4d, 21% Zr 4d and 14% in other orbitals. The d shell of Y is wide enough to take in part of its neighbours' states, so its share can be too high. All the states, of both spins, per eV and atom: 1.031 at the Fermi level. Below it they average 1.250 over 0.3 eV and 1.262 over 1.5 eV, and above it 1.333 and 1.480. Within 1.5 eV of the Fermi level, and averaged over about 0.1 eV, that density is highest (1.81) at +0.35 eV. It is lowest (0.94) at −1.30 eV.", "The remaining notes are on the crystal's structure and ground state.", "DFT often gives a metal weak moments that the real one lacks, so this one's may not be real.", "Relaxing the crystal in its magnetic order failed or led to another order, so its structure is not its own minimum.", "A distortion to a lower symmetry strains the crystal by up to 1.2% and shifts atoms by up to 0.05 Å, which is averaged out in the structure that is given."]}, "run_times": {"this_property": ["Our DFT code, r²SCAN single point with density of states, 4 runs (20 atoms, 675-point k-mesh for the density of states, spin-polarised): from 7.6 min (192 k-points) to 24 min (432 k-points) on 16 vCPUs (AMD EPYC), summing to 52 min."]}}